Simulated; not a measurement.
{"material": "WSi₂ on GaN(0001)", "family": "contacts to nitride semiconductors", "design": {"semiconductor": "GaN", "face": "(0001)", "contact": "WSi2"}, "name": "WSi₂ on GaN(0001)", "semiconductor": "GaN", "semiconductor_face": "(0001)", "contact": "WSi2", "contact_structure": "MoSi₂ type", "contact_space_group": "I4/mmm", "spin": "none, so any magnetic order is left out", "terminating_element": null, "segregated_element": null, "method": "Periodic cells of alternating semiconductor and contact, each with two interfaces and its own orientation of the contact, which takes the strain. The learned potential PET-MAD chose each cell's endings and arrangement. Our DFT code then relaxed all but the semiconductor's middle in r²SCAN (PAW, 480 eV). A barrier joins r²SCAN's Fermi level to the bulk's HSE06 band edges through the electrostatic potential in that middle, with spin–orbit coupling in the valence edge. It is the named face's, and the interface energy is the mean of that face's and the opposite one's. The interface energy is against the bulk semiconductor and the strained contact, whose strain energy is the learned potential's, at the chemical potentials given, which are in the middle of any range that is left free, and against the pure element for any added atoms. That with no reservoir has each cell at the potentials that favour it least, of those that the two crystals allow. A relaxation has settled once its forces are under 0.12 eV/Å and the next step promises under 0.03 eV, or once they are under 0.35 eV/Å and two steps have gained under 0.03 eV.", "check_against_measurements": {"summary": "This method failed its comparison with measurements on such contacts. Against published electron barriers of 13 contacts on GaN and AlN, it was 1.16 eV off (root mean square), though studies of n-type and p-type layers differ by more than that among themselves. Within one study, the difference between two contacts was 1.00 eV off, which is worse than the 0.42 eV of predicting none. AlGaN₂, BN, most compounds and interface energies are unchecked. That comparison came before the search was made to favour stoichiometric faces, and a rerun of most of its cases was still worse than predicting none. The calculated gaps of GaN and AlN are 3.15 and 5.61 eV, against a measured 3.43 (Liu et al., MRS Proceedings) and 6.02 (Physical Review B 82, 075208, 2010). So these values are this method's, and aren't known to be a real contact's.", "properties": {}}, "notes": ["with one cell, the barrier is that of the arrangement found, and another search could give a different one", "on this polar face the barrier is rough, as the potential's slope in the semiconductor's middle is followed in a straight line to the face", "every interface is clean and at 0 K; the search lets the outer 3 to 4 Å of each crystal mix, which for a reactive metal can take up most or all of the contact, as that may be only 11 Å thick", "the search is short and can miss the lowest arrangement, and the barriers have no image lowering or band bending", "the k-mesh is shifted to leave out the zone's centre, so states at a band's very edge aren't sampled; a negative barrier means that the Fermi level lies in the band, and its size is rough", "VASP supplied the band edges' small steps from the k-mesh to the true extrema, and the spin–orbit shift", "in choosing the cells, any more or less N than a stoichiometric face has was priced at whichever end of the semiconductor's range of chemical potentials favours it least", "the search could add or remove outer atoms, so the element that meets the contact needn't be the one that usually ends this face"], "electron_barrier_eV": 1.5, "hole_barrier_eV": 1.65, "hse06_band_gap_eV": 3.15, "interface_energy_J_per_m2": 2.27, "interface_energy_with_no_reservoir_J_per_m2": 2.48, "values_are": "means over the cells", "cells_without_a_result": 0, "barrier_standard_error_eV": 0.27, "barrier_standard_error_is": "from the 0.27 eV by which such a contact's cells usually scatter", "chemical_potentials_against_the_elements_eV": {"Ga": -0.65, "N": -0.65, "W": -0.47, "Si": -0.23}, "cells": [{"contact_face": "(101)", "contact_strains_percent": [6.2, -2.1], "area_angstrom2": 70.4, "formula": "Ga72N72Si48W20", "electron_barrier_eV": 1.5, "hole_barrier_eV": 1.65, "interface_energy_J_per_m2": 2.27, "rough_electron_barrier_at_the_opposite_face_eV": -0.15, "k_mesh": [4, 2, 1], "largest_force_eV_per_angstrom": 0.099, "relaxation_settled": true, "thickest_mixed_layer_angstrom": 0.0, "contact_atoms": 68, "contact_atoms_over_3.6_angstrom_from_the_semiconductors": 51, "structure_from_the_learned_potential": {"lattice_angstrom": [[6.377, 0.0, 0.0], [0.0, 11.045, 0.0], [-0.957, 3.325, 37.637]], "species": ["Si", "Si", "Si", "Si", "Si", "W", "W", "W", "W", "W", "Si", "Si", "Si", "Si", "Si", "Si", "Si", "Si", "Si", "N", "N", "N", "N", "N", "N", "N", "N", "Ga", "Ga", "Ga", "Ga", "Ga", "Ga", "Ga", "Ga", "N", "N", "N", "N", "N", "N", "N", "N", "Ga", "Ga", "Ga", "Ga", "Ga", "Ga", "Ga", "Ga", "N", "N", "N", "N", "N", "N", "N", "N", "Ga", "Ga", "Ga", "Ga", "Ga", "Ga", "Ga", "Ga", "N", "N", "N", "N", "N", "N", "N", "N", "Ga", "Ga", "Ga", "Ga", "Ga", "Ga", "Ga", "Ga", "N", "N", "N", "N", "N", "N", "N", "N", "Ga", "Ga", "Ga", "Ga", "Ga", "Ga", "Ga", "Ga", "N", "N", "N", "N", "N", "N", "N", "N", "Ga", "Ga", "Ga", "Ga", "Ga", "Ga", "Ga", "Ga", "N", "N", "N", "N", "N", "N", "N", "N", "Ga", "Ga", "Ga", "Ga", "Ga", "Ga", "Ga", "Ga", "N", "N", "N", "N", "N", "N", "N", "N", "Ga", "Ga", "Ga", "Ga", "Ga", "Ga", "Ga", "Ga", "N", "N", "N", "N", "N", "N", "N", "N", "Ga", "Ga", "Ga", "Ga", "Ga", "Ga", "Ga", "Ga", "Si", "Si", "Si", "Si", "Si", "Si", "Si", "Si", "Si", "W", "W", "W", "W", "W", "Si", "Si", "Si", "Si", "Si", "Si", "Si", "Si", "Si", "Si", "W", "W", "W", "W", "W", "Si", "Si", "Si", "Si", "Si", "Si", "Si", "Si", "Si", "Si", "W", "W", "W", "W", "W", "Si", "Si", "Si", "Si", "Si"], "cartesian_positions_angstrom": [[2.499, 8.577, -15.251], [6.283, 10.758, -15.24], [4.972, 6.408, -15.052], [3.759, 1.989, -15.023], [1.195, 4.173, -14.943], [3.979, 10.429, -14.258], [0.091, 8.264, -14.246], [5.165, 4.01, -14.162], [2.572, 6.233, -14.165], [1.362, 1.497, -14.174], [1.611, 10.125, -13.5], [0.231, 5.719, -12.872], [4.388, 8.242, -12.781], [5.88, 0.43, -12.683], [1.801, 7.954, -12.477], [3.31, 4.797, -12.386], [3.232, 0.704, -12.374], [1.998, 2.867, -12.264], [4.655, 2.639, -12.231], [0.106, 5.578, -10.906], [4.699, 8.269, -10.907], [6.245, 0.014, -10.881], [1.63, 8.216, -10.735], [3.114, 0.119, -10.695], [3.305, 5.412, -10.678], [1.587, 2.757, -10.548], [4.848, 2.791, -10.481], [1.519, 10.132, -10.193], [6.331, 7.379, -10.165], [4.697, 10.103, -10.146], [3.228, 7.288, -10.068], [1.614, 4.649, -10.009], [4.946, 4.646, -10.001], [0.025, 1.78, -9.968], [3.211, 1.896, -9.844], [1.567, 10.125, -8.218], [6.357, 7.372, -8.204], [4.758, 10.114, -8.193], [3.194, 7.349, -8.146], [1.601, 4.623, -8.087], [4.838, 4.624, -8.075], [0.018, 1.814, -8.053], [3.199, 1.851, -7.971], [1.584, 8.288, -7.519], [4.78, 8.286, -7.483], [3.166, 11.014, -7.461], [6.361, 11.01, -7.461], [3.216, 5.525, -7.44], [0.024, 5.566, -7.424], [4.819, 2.776, -7.4], [1.587, 2.777, -7.396], [-0.007, -0.016, -5.528], [3.18, 11.029, -5.526], [1.591, 2.769, -5.481], [6.388, 5.541, -5.504], [4.793, 2.768, -5.483], [3.198, 5.525, -5.513], [1.593, 8.284, -5.566], [4.784, 8.284, -5.545], [4.777, 10.118, -4.859], [1.59, 10.114, -4.862], [6.38, 1.83, -4.848], [4.793, 4.612, -4.848], [3.192, 1.835, -4.857], [1.602, 4.612, -4.846], [6.381, 7.379, -4.86], [3.187, 7.37, -4.869], [4.783, 10.125, -2.917], [1.594, 10.125, -2.917], [6.377, 1.841, -2.917], [4.783, 4.602, -2.917], [3.188, 1.841, -2.917], [1.594, 4.602, -2.917], [6.377, 7.363, -2.917], [3.188, 7.363, -2.917], [0.0, 0.0, -2.277], [3.188, 11.045, -2.277], [1.594, 2.761, -2.277], [6.377, 5.522, -2.277], [4.783, 2.761, -2.277], [3.188, 5.522, -2.277], [1.594, 8.284, -2.277], [4.783, 8.284, -2.277], [0.0, 0.0, -0.32], [3.188, 11.045, -0.32], [1.594, 2.761, -0.32], [6.377, 5.522, -0.32], [4.783, 2.761, -0.32], [3.188, 5.522, -0.32], [1.594, 8.284, -0.32], [4.783, 8.284, -0.32], [4.783, 10.125, 0.32], [1.594, 10.125, 0.32], [6.377, 1.841, 0.32], [4.783, 4.602, 0.32], [3.188, 1.841, 0.32], [1.594, 4.602, 0.32], [6.377, 7.363, 0.32], [3.188, 7.363, 0.32], [4.783, 10.125, 2.277], [1.594, 10.125, 2.277], [6.377, 1.841, 2.277], [4.783, 4.602, 2.277], [3.188, 1.841, 2.277], [1.594, 4.602, 2.277], [6.377, 7.363, 2.277], [3.188, 7.363, 2.277], [0.0, 0.0, 2.917], [3.188, 11.045, 2.917], [1.594, 2.761, 2.917], [6.377, 5.522, 2.917], [4.783, 2.761, 2.917], [3.188, 5.522, 2.917], [1.594, 8.284, 2.917], [4.783, 8.284, 2.917], [0.003, -0.006, 4.872], [3.184, 11.044, 4.88], [1.584, 2.758, 4.873], [6.374, 5.526, 4.872], [4.777, 2.754, 4.878], [3.189, 5.521, 4.874], [1.604, 8.287, 4.873], [4.784, 8.286, 4.878], [4.785, 10.131, 5.506], [1.592, 10.122, 5.519], [6.371, 1.828, 5.506], [4.784, 4.597, 5.497], [3.175, 1.84, 5.508], [1.591, 4.601, 5.491], [6.388, 7.373, 5.494], [3.191, 7.362, 5.508], [1.582, 4.607, 7.448], [3.15, 1.847, 7.473], [0.028, 7.387, 7.448], [6.36, 1.812, 7.468], [4.787, 10.138, 7.465], [3.201, 7.35, 7.477], [4.791, 4.589, 7.46], [1.591, 10.118, 7.489], [4.77, 2.735, 8.071], [3.187, 5.495, 8.069], [-0.001, 5.554, 8.054], [1.542, 2.776, 8.09], [4.804, 8.293, 8.06], [3.187, 11.044, 8.092], [1.62, 8.286, 8.129], [0.001, 11.031, 8.151], [1.47, 2.815, 10.054], [4.748, 2.704, 10.03], [4.832, 8.296, 9.994], [3.199, 5.44, 10.046], [6.361, 5.607, 10.006], [3.199, 11.059, 10.046], [1.677, 8.276, 10.126], [0.008, 10.995, 10.148], [4.841, 4.543, 10.597], [3.102, 1.878, 10.608], [3.292, 7.301, 10.648], [6.313, 1.797, 10.821], [4.748, 10.089, 10.731], [1.532, 4.667, 10.702], [0.03, 7.423, 10.724], [1.655, 10.135, 10.804], [6.042, 4.035, 12.831], [2.386, 1.841, 12.882], [3.981, 6.92, 12.942], [2.046, 10.38, 13.318], [0.001, 7.727, 13.29], [4.316, 9.512, 13.267], [1.394, 5.658, 13.391], [6.201, 1.375, 13.459], [3.744, 3.582, 13.829], [5.189, 5.55, 14.698], [2.526, 7.799, 14.725], [1.309, 3.342, 14.686], [3.864, 1.123, 14.743], [0.009, 9.988, 14.731], [2.761, 5.284, 15.615], [1.484, 0.814, 15.604], [5.344, 2.986, 15.676], [0.186, 7.452, 15.744], [4.014, 9.63, 15.731], [5.522, 0.486, 16.629], [1.652, 9.366, 16.618], [0.41, 4.917, 16.642], [2.974, 2.696, 16.635], [4.193, 7.14, 16.61], [1.846, 6.831, 17.635], [4.412, 4.634, 17.612], [3.14, 11.243, 17.616], [5.676, 9.034, 17.62], [0.601, 2.419, 17.6], [3.303, 8.727, 18.615], [5.847, 6.538, 18.628], [4.603, 2.119, 18.586], [0.773, 10.934, 18.59], [2.045, 4.346, 18.599], [4.776, 10.595, 19.562], [0.937, 8.387, 19.605], [6.048, 4.011, 19.566], [2.239, 1.785, 19.534], [3.49, 6.204, 19.614], [1.122, 5.903, 20.585], [3.684, 3.705, 20.524], [2.4, 10.308, 20.519], [4.943, 8.116, 20.539], [6.245, 1.473, 20.489], [2.547, 7.85, 21.614], [5.115, 5.665, 21.644], [3.89, 1.133, 21.483], [0.001, 9.995, 21.555], [1.348, 3.399, 21.482]]}, "structure_relaxed_in_r2scan": {"lattice_angstrom": [[6.377, 0.0, 0.0], [0.0, 11.045, 0.0], [-0.929, 3.326, 37.609]], "species": ["Si", "Si", "Si", "Si", "Si", "W", "W", "W", "W", "W", "Si", "Si", "Si", "Si", "Si", "Si", "Si", "Si", "Si", "N", "N", "N", "N", "N", "N", "N", "N", "Ga", "Ga", "Ga", "Ga", "Ga", "Ga", "Ga", "Ga", "N", "N", "N", "N", "N", "N", "N", "N", "Ga", "Ga", "Ga", "Ga", "Ga", "Ga", "Ga", "Ga", "N", "N", "N", "N", "N", "N", "N", "N", "Ga", "Ga", "Ga", "Ga", "Ga", "Ga", "Ga", "Ga", "N", "N", "N", "N", "N", "N", "N", "N", "Ga", "Ga", "Ga", "Ga", "Ga", "Ga", "Ga", "Ga", "N", "N", "N", "N", "N", "N", "N", "N", "Ga", "Ga", "Ga", "Ga", "Ga", "Ga", "Ga", "Ga", "N", "N", "N", "N", "N", "N", "N", "N", "Ga", "Ga", "Ga", "Ga", "Ga", "Ga", "Ga", "Ga", "N", "N", "N", "N", "N", "N", "N", "N", "Ga", "Ga", "Ga", "Ga", "Ga", "Ga", "Ga", "Ga", "N", "N", "N", "N", "N", "N", "N", "N", "Ga", "Ga", "Ga", "Ga", "Ga", "Ga", "Ga", "Ga", "N", "N", "N", "N", "N", "N", "N", "N", "Ga", "Ga", "Ga", "Ga", "Ga", "Ga", "Ga", "Ga", "Si", "Si", "Si", "Si", "Si", "Si", "Si", "Si", "Si", "W", "W", "W", "W", "W", "Si", "Si", "Si", "Si", "Si", "Si", "Si", "Si", "Si", "Si", "W", "W", "W", "W", "W", "Si", "Si", "Si", "Si", "Si", "Si", "Si", "Si", "Si", "Si", "W", "W", "W", "W", "W", "Si", "Si", "Si", "Si", "Si"], "cartesian_positions_angstrom": [[2.492, 8.537, -15.221], [6.184, 10.793, -15.173], [4.943, 6.403, -15.052], [3.704, 2.01, -14.967], [1.156, 4.165, -14.962], [3.948, 10.389, -14.174], [0.072, 8.266, -14.21], [5.151, 4.038, -14.132], [2.566, 6.244, -14.128], [1.315, 1.494, -14.14], [1.548, 10.151, -13.617], [0.25, 5.735, -12.904], [4.353, 8.213, -12.818], [5.799, 0.53, -12.654], [1.806, 7.982, -12.51], [3.294, 4.789, -12.386], [3.25, 0.718, -12.359], [2.081, 2.821, -12.276], [4.704, 2.605, -12.236], [0.103, 5.571, -10.859], [4.69, 8.264, -10.883], [6.258, 0.012, -10.83], [1.637, 8.233, -10.749], [3.116, 0.116, -10.66], [3.295, 5.414, -10.656], [1.605, 2.759, -10.528], [4.84, 2.788, -10.45], [1.518, 10.141, -10.188], [6.329, 7.381, -10.193], [4.703, 10.096, -10.16], [3.223, 7.286, -10.08], [1.612, 4.64, -10.02], [4.943, 4.648, -10.008], [0.031, 1.79, -9.982], [3.212, 1.9, -9.839], [1.569, 10.123, -8.199], [6.36, 7.378, -8.199], [4.756, 10.113, -8.176], [3.19, 7.347, -8.137], [1.603, 4.619, -8.073], [4.836, 4.623, -8.061], [0.021, 1.817, -8.044], [3.202, 1.849, -7.954], [1.583, 8.285, -7.529], [4.779, 8.284, -7.498], [3.168, 11.013, -7.469], [6.358, 11.012, -7.474], [3.215, 5.522, -7.451], [0.026, 5.567, -7.44], [4.823, 2.776, -7.412], [1.588, 2.776, -7.405], [-0.006, -0.014, -5.522], [3.181, 11.031, -5.518], [1.592, 2.77, -5.474], [6.389, 5.542, -5.5], [4.795, 2.769, -5.478], [3.198, 5.526, -5.507], [1.593, 8.284, -5.558], [4.783, 8.284, -5.539], [4.777, 10.118, -4.868], [1.589, 10.115, -4.87], [6.38, 1.832, -4.857], [4.794, 4.613, -4.857], [3.193, 1.837, -4.867], [1.602, 4.613, -4.855], [6.38, 7.378, -4.869], [3.187, 7.37, -4.877], [4.783, 10.125, -2.917], [1.594, 10.125, -2.917], [6.377, 1.841, -2.917], [4.783, 4.602, -2.917], [3.188, 1.841, -2.917], [1.594, 4.602, -2.917], [6.377, 7.363, -2.917], [3.188, 7.363, -2.917], [0.0, 0.0, -2.277], [3.188, 11.045, -2.277], [1.594, 2.761, -2.277], [6.377, 5.522, -2.277], [4.783, 2.761, -2.277], [3.188, 5.522, -2.277], [1.594, 8.284, -2.277], [4.783, 8.284, -2.277], [0.0, 0.0, -0.32], [3.188, 11.045, -0.32], [1.594, 2.761, -0.32], [6.377, 5.522, -0.32], [4.783, 2.761, -0.32], [3.188, 5.522, -0.32], [1.594, 8.284, -0.32], [4.783, 8.284, -0.32], [4.783, 10.125, 0.32], [1.594, 10.125, 0.32], [6.377, 1.841, 0.32], [4.783, 4.602, 0.32], [3.188, 1.841, 0.32], [1.594, 4.602, 0.32], [6.377, 7.363, 0.32], [3.188, 7.363, 0.32], [4.783, 10.125, 2.277], [1.594, 10.125, 2.277], [6.377, 1.841, 2.277], [4.783, 4.602, 2.277], [3.188, 1.841, 2.277], [1.594, 4.602, 2.277], [6.377, 7.363, 2.277], [3.188, 7.363, 2.277], [0.0, 0.0, 2.917], [3.188, 11.045, 2.917], [1.594, 2.761, 2.917], [6.377, 5.522, 2.917], [4.783, 2.761, 2.917], [3.188, 5.522, 2.917], [1.594, 8.284, 2.917], [4.783, 8.284, 2.917], [0.004, -0.005, 4.856], [3.184, 11.047, 4.863], [1.583, 2.761, 4.859], [6.375, 5.527, 4.857], [4.777, 2.755, 4.863], [3.19, 5.521, 4.858], [1.607, 8.288, 4.857], [4.784, 8.287, 4.861], [4.785, 10.133, 5.51], [1.593, 10.123, 5.526], [6.371, 1.828, 5.516], [4.784, 4.598, 5.507], [3.173, 1.843, 5.516], [1.592, 4.603, 5.502], [6.389, 7.375, 5.498], [3.192, 7.36, 5.518], [1.585, 4.608, 7.44], [3.146, 1.849, 7.458], [0.03, 7.389, 7.43], [6.36, 1.808, 7.459], [4.786, 10.138, 7.447], [3.204, 7.344, 7.466], [4.792, 4.588, 7.452], [1.592, 10.116, 7.474], [4.767, 2.73, 8.088], [3.189, 5.489, 8.102], [0.002, 5.559, 8.066], [1.539, 2.778, 8.114], [4.808, 8.294, 8.073], [3.187, 11.046, 8.104], [1.623, 8.281, 8.14], [-0.001, 11.023, 8.166], [1.466, 2.822, 10.057], [4.745, 2.703, 10.026], [4.834, 8.301, 9.987], [3.21, 5.433, 10.069], [6.37, 5.624, 9.995], [3.195, 11.071, 10.031], [1.689, 8.272, 10.11], [0.002, 10.988, 10.14], [4.876, 4.542, 10.616], [3.098, 1.885, 10.646], [3.305, 7.301, 10.673], [6.311, 1.786, 10.838], [4.731, 10.094, 10.768], [1.521, 4.676, 10.75], [0.037, 7.44, 10.758], [1.662, 10.132, 10.812], [6.025, 4.029, 12.826], [2.372, 1.81, 12.903], [3.974, 7.003, 12.96], [1.984, 10.367, 13.275], [-0.015, 7.809, 13.306], [4.302, 9.538, 13.26], [1.316, 5.678, 13.453], [6.246, 1.41, 13.452], [3.701, 3.568, 13.943], [5.158, 5.556, 14.683], [2.498, 7.788, 14.753], [1.292, 3.329, 14.699], [3.872, 1.146, 14.764], [-0.003, 9.999, 14.763], [2.739, 5.301, 15.63], [1.491, 0.829, 15.628], [5.348, 2.994, 15.702], [0.182, 7.467, 15.743], [4.019, 9.626, 15.75], [5.516, 0.517, 16.639], [1.648, 9.379, 16.622], [0.405, 4.93, 16.634], [2.97, 2.704, 16.657], [4.2, 7.143, 16.604], [1.855, 6.827, 17.642], [4.41, 4.646, 17.615], [3.137, 11.251, 17.621], [5.668, 9.045, 17.633], [0.608, 2.43, 17.626], [3.312, 8.718, 18.624], [5.86, 6.537, 18.631], [4.606, 2.126, 18.603], [0.769, 10.943, 18.598], [2.043, 4.346, 18.612], [4.769, 10.6, 19.566], [0.942, 8.385, 19.607], [6.046, 4.005, 19.571], [2.231, 1.791, 19.55], [3.492, 6.2, 19.61], [1.129, 5.895, 20.602], [3.684, 3.688, 20.54], [2.402, 10.301, 20.516], [4.956, 8.108, 20.55], [6.246, 1.466, 20.511], [2.565, 7.82, 21.617], [5.114, 5.631, 21.644], [3.9, 1.139, 21.478], [0.008, 9.987, 21.566], [1.345, 3.398, 21.499]]}}], "notes_on_the_results": {"notes": ["the search could add or remove atoms at the chemical potentials given, as if from a reservoir, and the interface energy includes what that gained; had the two crystals been their only source, with pure elements left over, the same cells would give 2.48 J/m², or less if those elements reacted in turn"]}, "run_times": ["structure search with the learned potential PET-MAD (212 atoms): 613 s on 16 vCPUs (Intel Xeon).", "r²SCAN relaxation in our DFT code (212 atoms): 365 s on 16 vCPUs (Intel Xeon).", "r²SCAN single point in our DFT code (212 atoms): 739 s on 16 vCPUs (AMD EPYC)."]}